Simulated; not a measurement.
{"formula": "MgZr2O5", "space_group": "Cmcm", "property": "Seebeck coefficient against doping and temperature", "of": {"carriers": "holes"}, "method": {"name": "Boltzmann equation at a constant relaxation time, on HSE06's bands with spin–orbit coupling, as our own script fitted them to its levels and r²SCAN's", "program": "The DFT code and BoltzTraP2 26.3.1", "known_error": "In our only tests with gaps over 1 eV in r²SCAN, on three oxides and TiCoSb, whose gaps reach 2.2 eV, it fell short of all 14 measured coefficients, typically by a third. Our checks add no k-points between the lines that a note describes, so a value can occasionally be off by several times what they show, above all where many bands cross near an edge, as in a supercell."}, "notes": ["Each mass is that of one parabolic band with as many holes and the same conductivity or Seebeck coefficient.", "While one sign of carrier conducts, the coefficient depends on how the relaxation time changes with energy, and not on its length. The second set of values has scattering in proportion to the density of states, which in doped crystals missed measurements by more, nearly always falling short, and sometimes had the wrong sign.", "Doping only moves the Fermi level in the static crystal's bands, which is crude at 10²¹ per cm³. Phonon drag and polarons are left out, and whether the crystal can be so doped or so heated isn't calculated.", "The remaining notes are on the crystal's structure and ground state.", "The gap in r²SCAN is typically 20 to 30% too narrow, by our tests."], "caution": "Some of these results are doubtful; see the notes after them.", "values": {"net_doping_per_cm3": [1e+18, 1e+19, 1e+20, 1e+21], "seebeck_coefficient_microvolt_per_K": {"300 K": [669, 471, 275, 111], "600 K": [776, 578, 381, 196], "900 K": [835, 637, 439, 247]}, "seebeck_coefficient_with_scattering_by_density_of_states_microvolt_per_K": {"300 K": [622, 424, 227, 44], "600 K": [706, 508, 310, 121], "900 K": [765, 566, 369, 176]}, "seebeck_coefficient_by_axis_microvolt_per_K": {"a": {"300 K": [770, 572, 378, 227], "600 K": [899, 701, 502, 305], "900 K": [924, 726, 527, 327]}, "b": {"300 K": [670, 472, 276, 107], "600 K": [780, 582, 385, 203], "900 K": [859, 661, 463, 274]}, "c": {"300 K": [665, 467, 272, 104], "600 K": [763, 564, 367, 181], "900 K": [816, 618, 420, 227]}}, "conductivity_over_relaxation_time_1e18_per_ohm_m_s": {"300 K": [0.018, 0.18, 1.8, 14], "600 K": [0.012, 0.12, 1.2, 10], "900 K": [0.0086, 0.086, 0.85, 7.9]}, "conductivity_over_relaxation_time_by_axis_1e18_per_ohm_m_s": {"a": {"300 K": [0.0017, 0.017, 0.18, 2.4], "600 K": [0.0031, 0.031, 0.31, 3.5], "900 K": [0.0037, 0.037, 0.37, 3.8]}, "b": {"300 K": [0.0041, 0.041, 0.41, 3.3], "600 K": [0.0027, 0.027, 0.27, 2.3], "900 K": [0.0021, 0.021, 0.21, 1.9]}, "c": {"300 K": [0.049, 0.49, 4.8, 37], "600 K": [0.03, 0.3, 2.9, 25], "900 K": [0.02, 0.2, 2.0, 18]}}, "fermi_level_below_the_valence_band_top_eV": {"300 K": [-0.14, -0.08, -0.02, 0.07], "600 K": [-0.35, -0.23, -0.11, 0.02], "900 K": [-0.59, -0.41, -0.23, -0.04]}, "conductivity_mass_in_electron_masses": {"300 K": [1.5, 1.5, 1.6, 2.0], "600 K": [2.4, 2.4, 2.4, 2.7], "900 K": [3.3, 3.3, 3.3, 3.6]}, "seebeck_mass_in_electron_masses": {"300 K": [3.9, 3.9, 3.9, 4.1], "600 K": [4.5, 4.5, 4.5, 4.7], "900 K": [4.7, 4.7, 4.7, 4.8]}, "highest_power_factor_over_relaxation_time_1e10_W_per_m_K2_s": {"300 K": 19, "600 K": 40, "900 K": 48}, "doping_at_that_power_factor_per_cm3": {"300 K": 5e+20, "600 K": 1e+21, "900 K": 1e+21}, "seebeck_coefficient_at_that_power_factor_microvolt_per_K": {"300 K": 152, "600 K": 196, "900 K": 247}, "gap_of_these_bands_eV": 6.04}, "structure": {"cell": {"a": 3.975, "b": 10.375, "c": 10.458}, "sites": [["Mg", "4c", 0, 0.185, 0.25], ["Zr", "8f", 0, 0.1369, 0.5691], ["O", "4c", 0, 0.769, 0.25], ["O", "8f", 0, 0.0486, 0.1138], ["O", "8f", 0, 0.3048, 0.069]], "relaxed_in": "r²SCAN", "starting_structure": "a calculated one from the Open Quantum Materials Database"}, "ground_state": {"method": "r²SCAN", "program": "dft", "energy_above_hull_meV_per_atom": 54, "magnetic_order": "none"}, "notes_on_the_results": {"notes": ["The bands are r²SCAN's, corrected by a fit to HSE06's own levels at 41 k-points. Near the edges the fit misses a point that is left out of it by about 6 meV, on average.", "The bands have a gap of 6.04 eV, against a gap of 4.92 eV in r²SCAN with spin–orbit coupling.", "Within 0.3 eV of their top, the valence bands have maxima at Γ (one valley), at the zone-boundary point k = (0.5, 0.5, 0.5) (one valley, 0.13 eV lower), at a point near k = (0.46, 0.25, 0.22) (one valley, 0.21 eV lower) and at a point near k = (0.12, 1, 0) (2 valleys, 0.23 eV lower). Here k is in the reciprocal axes of the conventional cell. Valleys with a barrier of under 15 meV between them count as one. Where two bands cross, the interpolation can make the crossing look like a valley.", "The sums count the calculated bands' states within 1.2 eV of the band edges, with BoltzTraP2's limit on the Fermi function's argument (fd._FD_XMAX) set to 60. For the second set, our script finds the mean squared velocity at each energy in bins of 0.005 meV, on up to eight randomly shifted k-meshes.", "BoltzTraP2 interpolated the bands from 763 k-points that symmetry leaves distinct, and misses further points near the edges by about 1 meV. The crystal's lattice planes lie up to 10.5 Å apart, so each k-point near a band edge was put on a line of 12 across the zone, at right angles to those planes. As a check, the sums were repeated with lines of half as many, and with a Fourier series that is smoother from one line to the next, each time with other random shifts. That changes the given tables of Seebeck coefficients and conductivities by 4% or less, with a coefficient's size taken as at least 86 μV/K and at most 500.", "The values without an axis are for grains of all orientations side by side. It can conduct under 5% as well along a as it does at best, so the coefficient there is of little use.", "The highest power factor is sought among the dopings of 10¹⁷ to 10²¹ per cm³ that give the coefficient the carriers' own sign, and leave the Fermi level within 0.5 eV of the gap. At 600 and 900 K it is still rising at one of those limits."]}, "run_times": {"this_property": ["r²SCAN+SOC single point with band energies, 11 runs (16 atoms, 48 k-points): from 12 s (bands at 11 k-points) to 93 s (bands at 94 k-points) on 16 vCPUs, summing to 8.2 min.", "Gaussian-process model of a hybrid's correction to the bands, 3 runs: 2 to 3 s each on 4 vCPUs (AMD EPYC), summing to 7 s.", "HSE06+SOC single point with band energies, 2 runs (16 atoms, 24 k-points, light settings): 2.2 min (bands at 12 k-points) and 3.3 min (bands at 18 k-points) on 16 vCPUs (AMD EPYC).", "BoltzTraP2, band interpolation and Boltzmann transport, 3 runs (16 atoms, 18 bands): from 32 s to 45 s (both of those: 763 irreducible k-points) on 4 vCPUs (Intel Xeon), summing to 1.9 min.", "BoltzTraP2, band interpolation and search for valleys (16 atoms, 18 bands, 300 irreducible k-points): 3 s on 4 vCPUs (Intel Xeon).", "Together these used 3.8 vCPU-hours."]}}